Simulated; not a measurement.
{"formula": "Sr3La4O9", "space_group": "R3", "property": "dielectric response", "method": {"name": "r²SCAN perturbation theory, at 0 K", "program": "dft", "known_error": "In our tests against measurements, in r²SCAN, electronic permittivities of main-group and closed-shell compounds were typically 4% too high (65 crystals), and static ones from 20 to 40 were 16% off (20, mostly measured at room temperature)."}, "notes": ["The indices and the reflectance, at normal incidence, hold well below the gap and above the vibrations, and the polarisability is by Clausius and Mossotti's relation. A single permittivity is a mean over directions, and the single index and the reflectance follow from the mean electronic permittivity. The principal indices are listed lowest first, and the birefringence is their spread.", "Tensors have x along a and y in the plane of a and b, and a Born tensor is that of the atom at its site's listed position, with a row for each direction of the field. An element's sites are numbered in the structure's order.", "The listed frequencies are harmonic, at Γ and transverse, with each degenerate set given once. Stability away from Γ wasn't calculated.", "The static permittivity is for a cell that keeps its shape, so it leaves out any part from a piezoelectric strain.", "The remaining notes are on the crystal's structure and ground state.", "The gap in r²SCAN is typically 20 to 30% too narrow, by our tests."], "values": {"static_permittivity": 36.4, "electronic_permittivity": 3.79, "ionic_permittivity": 32.6, "refractive_index": 1.95, "principal_refractive_indices": [1.94, 1.95, 1.95], "birefringence": 0.011, "reflectance_below_the_gap": 0.103, "electronic_polarisability_Å3_per_formula_unit": 34.3, "static_permittivity_tensor": [[41.7, 0, 0], [0, 41.7, 0], [0, 0, 25.8]], "electronic_permittivity_tensor": [[3.8, 0, 0], [0, 3.8, 0], [0, 0, 3.76]], "born_charges_e": [{"site": "Sr1", "mean": 2.42, "tensor": [[2.49, 0.07, 0], [-0.07, 2.49, 0], [0, 0, 2.27]]}, {"site": "Sr2", "mean": 2.4, "tensor": [[2.58, -0.05, 0], [0.05, 2.58, 0], [0, 0, 2.04]]}, {"site": "Sr3", "mean": 2.42, "tensor": [[2.59, -0.05, 0], [0.05, 2.59, 0], [0, 0, 2.08]]}, {"site": "La1", "mean": 4.11, "tensor": [[3.8, -0.26, 0], [0.26, 3.8, 0], [0, 0, 4.72]]}, {"site": "La2", "mean": 3.83, "tensor": [[3.69, -0.16, 0], [0.16, 3.69, 0], [0, 0, 4.12]]}, {"site": "La3", "mean": 3.75, "tensor": [[3.99, 0.15, 0], [-0.15, 3.99, 0], [0, 0, 3.27]]}, {"site": "La4", "mean": 4.09, "tensor": [[4.05, 0.28, 0], [-0.28, 4.05, 0], [0, 0, 4.18]]}, {"site": "O1", "mean": -2.53, "tensor": [[-2.86, -0.49, 0.77], [-0.49, -2.22, 0.17], [0.72, 0.14, -2.52]]}, {"site": "O2", "mean": -2.58, "tensor": [[-2.88, -0.58, 0.37], [-0.58, -2.35, 0.66], [0.26, 0.59, -2.51]]}, {"site": "O3", "mean": -2.56, "tensor": [[-2.1, -0.03, -0.17], [-0.03, -3.06, -0.83], [-0.16, -0.89, -2.52]]}], "infrared_active_frequencies_cm-1": [40, 71, 73, 91, 101, 112, 117, 124, 154, 167, 170, 177, 185, 190, 190, 225, 227, 256, 285, 305, 321, 327, 344, 357, 369, 376, 387, 456, 549, 598], "permittivity_that_each_adds": [15.5, 0.26, 0.25, 0.67, 3.21, 0.97, 1.03, 0.4, 0.11, 3.85, 0.1, 0.04, 0.05, 0.45, 0.08, 0.52, 0.04, 0.16, 2.69, 0.66, 0.0, 0.22, 0.37, 0.03, 0.1, 0.48, 0.0, 0.32, 0.01, 0.0], "other_optical_frequencies_cm-1": [], "highest_polar_longitudinal_frequency_cm-1": 598}, "structure": {"cell": {"a": 6.197, "c": 26.864}, "sites": [["Sr", "3a", 0, 0, 0], ["Sr", "3a", 0, 0, 0.1804], ["Sr", "3a", 0, 0, 0.5676], ["La", "3a", 0, 0, 0.3085], ["La", "3a", 0, 0, 0.4365], ["La", "3a", 0, 0, 0.7412], ["La", "3a", 0, 0, 0.8727], ["O", "9b", 0.0002, 0.6186, 0.1522], ["O", "9b", 0.0206, 0.6443, 0.0376], ["O", "9b", 0.0496, 0.3376, 0.9239]], "relaxed_in": "r²SCAN", "starting_structure": "a calculated one from the Alexandria database"}, "ground_state": {"method": "r²SCAN", "program": "dft", "energy_above_hull_meV_per_atom": 113, "magnetic_order": "none"}, "notes_on_the_results": {"notes": ["Of the 32.6 that the ions add to the mean permittivity, 15.5 comes from the vibration at 40 cm⁻¹ (kinetic energy 57% O, 24% La and 19% Sr), 3.85 from that at 167 cm⁻¹ (63% O and 35% La) and 3.21 from that at 101 cm⁻¹ (42% O, 35% La and 23% Sr). The polar vibrations' mean frequency, weighted by what each adds and taken over inverse squares, is 56 cm⁻¹.", "The lowest optical vibration's kinetic energy is 57% O, 24% La and 19% Sr, and the highest one's 98% O.", "The remaining notes are on the crystal's structure and ground state.", "Another structure of this formula, one from the Materials Project in space group Cc, lies 74 meV per atom below the crystal."]}, "run_times": {"this_property": ["r²SCAN DFPT Γ-point phonons, permittivity and Born charges with their ground state (16 atoms, 32 k-points, further k-points of its own for the field's response): 62 s on 16 vCPUs (Intel Xeon)."]}}